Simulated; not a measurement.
{"formula": "TiV5W6", "space_group": "Immm", "property": "relaxed structure and formation energy", "method": {"name": "r²SCAN", "program": "our DFT code", "known_error": "On alloys and other crystals with few anions or none in our tests, it missed measured formation enthalpies by 0.05 eV per atom and volumes by 1.5% on average. Its competing phases and elements may have used any of our builds. Put on one zero, their energies agreed within 0.13 meV per atom in nine of ten, but about one magnetic run in fifty ended in another state."}, "notes": ["A learned potential took the relaxation's first steps, and DFT finished it. No distortion of lower symmetry was looked for, except any that an order of spins or orbitals brings, so the crystal may be unstable against one.", "The values with spin–orbit coupling rest on a further run, with no atom moved. All the others leave it out. In our tests on six compounds, our DFT code and VASP differed by 0.01 eV per atom on average in the coupling's effect on the formation energy.", "The hull is built from a list of measured and predicted phases of these elements, in the same method. Most of those were relaxed by a learned potential and then loosely by DFT, which in a few left the potential's cell as it was.", "In our tests the cohesive energies of 22 transition metals missed by 0.4 eV per atom on average, and a compound carries its elements' errors in proportion.", "The states at the Fermi level are averaged over about 0.1 eV.", "A label such as V1 counts that element's sites, in the structure's order.", "The formation energy is relative to ω-Ti (lower in r²SCAN than its usual form), bcc V and bcc W.", "Our list of phases has no other structure of this formula, so none was compared."], "structure": {"cell": {"a": 4.352, "b": 6.17, "c": 13.087}, "sites": [["Ti", "2a", 0, 0, 0], ["V", "2d", 0.5, 0, 0.5], ["V", "4i", 0, 0, 0.3328], ["V", "4j", 0.5, 0, 0.1656], ["W", "4h", 0, 0.2441, 0.5], ["W", "8l", 0, 0.2528, 0.1689]], "relaxed_in": "r²SCAN", "before_relaxation": {"source": "a calculated one from the Alexandria database", "space_group": "Immm", "cell": {"a": 4.374, "b": 6.206, "c": 13.161}, "sites": [["Ti", "2a", 0, 0, 0], ["V", "2d", 0.5, 0, 0.5], ["V", "4i", 0, 0, 0.3329], ["V", "4j", 0.5, 0, 0.1658], ["W", "4h", 0, 0.2449, 0.5], ["W", "8l", 0, 0.2525, 0.1687]]}}, "values": {"formation_energy_eV_per_atom": -0.038, "energy_above_hull_meV_per_atom": 44, "cohesive_energy_eV_per_atom": 6.36, "band_gap_eV": 0.0, "states_at_fermi_level_per_eV_per_atom": 0.95, "unenhanced_sommerfeld_coefficient_mJ_per_K2_per_mol_of_atoms": 2.23, "density_g_per_cm3": 13.28, "volume_Å3_per_atom": 14.64, "magnetic_order": "none", "formation_energy_with_spin_orbit_eV_per_atom": -0.026, "band_gap_with_spin_orbit_eV": 0.0, "states_at_fermi_level_with_spin_orbit_per_eV_per_atom": 0.95, "dimensions_of_bonding": 3, "is_polar": false, "nearest_neighbours_Å": {"V–W": 2.65, "Ti–W": 2.69}, "neighbours": {"Ti": "8 W (4 at 2.69 and 4 at 2.71 Å) and 6 V (4 at 3.07 and 2 at 3.08 Å)", "V1": "8 W (4 at 2.65 and 4 at 2.69 Å), 2 Ti at 3.08 Å and 4 V at 3.09 Å", "V2": "8 W (2 at 2.65 and 6 at 2.66 Å) and 6 V at 3.09 Å", "V3": "8 W (2 at 2.65 and 6 at 2.68 Å), 2 Ti at 3.07 Å and 4 V at 3.09 Å", "W1": "6 V (2 at 2.65, 2 at 2.66 and 2 at 2.68 Å), 2 Ti at 2.69 Å and 6 W (1 at 3.01, 4 at 3.10 and 1 at 3.16 Å)", "W2": "7 V at 2.65 to 2.69 Å, 1 Ti at 2.71 Å and 6 W at 3.04 to 3.12 Å"}, "lowest_mixture_of_other_formulas": [{"formula": "V4W5", "space_group": "C2/m", "share_of_atoms": 0.9, "formation_energy_eV_per_atom": -0.09, "structure_is_from": "OQMD"}, {"formula": "Ti", "share_of_atoms": 0.075}, {"formula": "TiV2", "space_group": "I4/mmm", "share_of_atoms": 0.025, "formation_energy_eV_per_atom": -0.016, "structure_is_from": "Alexandria"}], "energy_above_that_mixture_meV_per_atom": 44}, "notes_on_the_results": {"notes": ["No lower state came from starting with parallel spins."]}, "run_times": {"relaxation_and_ground_state": ["The learned potential PET-OMat, first guess at the structure, which DFT may not use (12 atoms): 7 s on 4 vCPUs (AMD EPYC).", "Our DFT code, r²SCAN single point, 5 runs (12 atoms): from 11 s (200 k-points, light settings) to 24 s (200 k-points, spin-polarised, light settings) on 4 vCPUs (AMD EPYC), summing to 94 s.", "Our DFT code, r²SCAN relaxation, 2 runs (12 atoms): 14 s (240 k-points, 5 steps) and 16 s (480 k-points, 4 steps) on 16 vCPUs (AMD EPYC).", "Our DFT code, r²SCAN single point with band energies (12 atoms, 243 k-points, bands at 220 k-points): 14 s on 16 vCPUs (AMD EPYC).", "Our DFT code, r²SCAN single point with density of states (12 atoms, 135 k-points, 1,080-point k-mesh for the density of states): 11 s on 16 vCPUs (AMD EPYC).", "Our DFT code, r²SCAN+SOC single point with density of states (12 atoms, 135 k-points, 1,080-point k-mesh for the density of states): 32 s on 16 vCPUs (AMD EPYC).", "Together these used 30 vCPU-minutes."]}}